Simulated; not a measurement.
{"formula": "CaCrP2O7", "space_group": "P-1", "property": "surface energy and band edges", "of": {"face": "(1 0 0)", "termination": "O, with O at 0.66 Å beneath it as cut"}, "method": {"name": "r²SCAN+U (U = 1 eV on Cr) on a slab, with HSE06 for the band edges that are marked so", "program": "dft", "known_error": "Magnets with a gap are untested, and on ten faces of other crystals ionisation energies were on average 0.8 eV too low in r²SCAN and 0.4 eV off in HSE06, and up to 1.7 and 1.1 too low. No slab in those tests had a U."}, "notes": ["The slab was started in the crystal's magnetic order, and no other was tried at the face.", "The band edges are the crystal's own, and leave out the face's states in the gap.", "The moments are sizes, for each element's outermost atoms, however deep those lie. Each is within a sphere whose radius is about 0.4 of its atom's shortest bond, so a change in that bond at the face changes the value by that alone.", "The cut isn't flat, but goes round some atoms.", "The cut breaks 9.5 Ca–O (2.39 to 2.69 Å) and 4.8 Cr–O (2.04 Å) bonds per nm², for the two new faces together.", "The slab is bare and stoichiometric. A learned potential (PET-OMat) chose its cut and starting positions, from which r²SCAN+U relaxed it, with its middle held. A reconstruction may have been missed.", "The remaining notes are on the crystal's structure and ground state.", "In our tests on oxides, the gap in r²SCAN with a U missed measured ones by 0.5 eV on average, and was about as often too wide as too narrow.", "r²SCAN+U can choose the wrong magnetic order, or give one to a crystal that really has none."], "caution": "Some of these results are doubtful; see the notes after them.", "values": {"surface_energy_J_per_m2": 0.61, "ionisation_energy_eV": 5.75, "electron_affinity_eV": 3.52, "ionisation_energy_hse06_eV": 6.66, "electron_affinity_hse06_eV": 2.54, "gap_at_face_eV": 1.81, "filled_surface_states_above_valence_top_eV": 0.17, "empty_surface_states_below_conduction_bottom_eV": 0.25, "tensile_surface_stress_averaged_over_directions_N_per_m": 2.0, "outer_atoms_move_out_from_slab_middle_A": {"O": -0.26}, "moment_within_spheres_of_topmost_atoms_μB": {"Cr": 3.13}, "their_moment_within_spheres_in_the_crystal_μB": {"Cr": 3.15}}, "structure": {"cell": {"a": 6.398, "b": 6.45, "c": 7.052, "alpha": 67.43, "beta": 84.96, "gamma": 82.29}, "sites": [["Ca", "2i", 0.151, 0.226, 0.353], ["Cr", "2i", 0.333, 0.3988, 0.7388], ["P", "2i", 0.1611, 0.7359, 0.2377], ["P", "2i", 0.3638, 0.8656, 0.8227], ["O", "2i", 0.0136, 0.4004, 0.7714], ["O", "2i", 0.0908, 0.8848, 0.3562], ["O", "2i", 0.2211, 0.8999, 0.0118], ["O", "2i", 0.2524, 0.7138, 0.7544], ["O", "2i", 0.3516, 0.5625, 0.3227], ["O", "2i", 0.357, 0.109, 0.6641], ["O", "2i", 0.4169, 0.2329, 0.1031]], "relaxed_in": "r²SCAN+U (U = 1 eV on Cr)", "starting_structure": "a calculated one from the Materials Project", "slab": {"atoms": 66, "thickness_A": 19.0, "surface_cell": {"a": 6.45, "b": 7.05, "gamma": 67.4}}}, "ground_state": {"method": "r²SCAN+U", "program": "dft", "energy_above_hull_meV_per_atom": 26, "magnetic_order": "ferromagnetic", "kind_of_order_is_decided_in_this_method": false}, "notes_on_the_results": {"notes": ["The surface energy isn't converged with thickness, or else the two slabs' spins or orbitals are in different states: a thinner slab gives 0.67 J/m².", "The gap at the face isn't converged with thickness: a thinner slab's is at most 1.46 eV.", "In HSE06 the crystal and the slab may have their open shells in different states, so its band edges are less sure.", "The surface stress isn't converged with thickness: a thinner slab gives 1.5 N/m.", "In the slab's middle, the orbitals that have a U started from the crystal's own filling. Near its faces they went on from a thinner slab's, which had started from that too. The free atoms were slightly shaken. Some or all of the outer Cr ions ended in another filling than the crystal's. The outer ions' other fillings weren't searched, and one may lie lower.", "The remaining notes are on the crystal's structure and ground state.", "Another structure of this formula, a measured one (COD 1534853) in space group P-1 too but with its atoms arranged differently, lies 10 meV per atom below the crystal.", "The magnetic order is undecided, since the lowest states are too close to rank with confidence."]}, "run_times": {"this_property": ["The learned potential PET-OMat, first guess at the structure, which DFT may not use (22 atoms): 17 s on 4 vCPUs (AMD EPYC).", "The learned potential PET-OMat, screening and relaxations of candidate slabs, 4 runs: from 3.8 min (at most 96 atoms, 1 face) to 17 min (at most 96 atoms, 16 faces) on 16 vCPUs (AMD EPYC), summing to 31 min.", "r²SCAN+U relaxation in a fixed cell, 9 runs (spin-polarised): from 33 s (22 atoms, 48 k-points, 7 steps) to 3.8 min (110 atoms, 6 k-points, cell with vacuum, 7 steps) on 16 vCPUs (AMD EPYC), summing to 14 min.", "r²SCAN+U single point, 12 runs (spin-polarised): from 11 s (22 atoms, 48 k-points) to 2.7 min (110 atoms, 12 k-points, cell with vacuum) on 16 vCPUs (AMD EPYC), summing to 10 min.", "r²SCAN+U single point with band energies, 4 runs (spin-polarised): from 11 s (22 atoms, 36 k-points, bands at 1 k-point) to 6.1 min (110 atoms, 12 k-points, bands at 17 k-points, cell with vacuum) on 16 vCPUs (AMD EPYC), summing to 11 min.", "HSE06 single point with band energies (22 atoms, 36 k-points, bands at 3 k-points, spin-polarised): 50 s on 16 vCPUs (AMD EPYC).", "HSE06 single point, 3 runs (4 k-points, spin-polarised, cell with vacuum): from 13 min (44 atoms) to 57 min (66 atoms) on 16 vCPUs (AMD EPYC), summing to 89 min.", "Together these used 42 vCPU-hours.", "These runs were for 3 cuts of its faces together."]}}